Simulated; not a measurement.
{"formula": "BaMg2", "space_group": "Fd-3m", "property": "relaxed structure and formation energy", "method": {"name": "r²SCAN", "program": "dft", "known_error": "On alloys and other crystals with few anions or none in our tests, it missed measured formation enthalpies by 0.05 eV per atom and volumes by 1.5% on average. Its competing phases and elements may have used any of our builds. Put on one zero, their energies agreed within 0.13 meV per atom in nine of ten, but about one magnetic run in fifty ended in another state."}, "notes": ["A learned potential took the relaxation's first steps, and DFT finished it. No distortion of lower symmetry was looked for, except any that an order of spins or orbitals brings, so the crystal may be unstable against one.", "The hull is built from a list of measured and predicted phases of these elements, in the same method. Most of those were relaxed by a learned potential and then loosely by DFT, which in a few left the potential's cell as it was.", "The states at the Fermi level are averaged over about 0.1 eV.", "The formation energy is relative to bcc Ba and hcp Mg."], "caution": "Some of these results are doubtful; see the notes after them.", "structure": {"origin_choice": 2, "cell": {"a": 9.37}, "sites": [["Ba", "8a", 0.125, 0.125, 0.125], ["Mg", "16d", 0.5, 0.5, 0.5]], "relaxed_in": "r²SCAN", "before_relaxation": {"source": "a calculated one from the Open Quantum Materials Database", "space_group": "Fd-3m", "origin_choice": 2, "cell": {"a": 9.367}, "sites": [["Ba", "8a", 0.125, 0.125, 0.125], ["Mg", "16d", 0.5, 0.5, 0.5]]}}, "values": {"formation_energy_eV_per_atom": -0.082, "energy_above_hull_meV_per_atom": 15, "cohesive_energy_eV_per_atom": 1.9, "band_gap_eV": 0.0, "states_at_fermi_level_per_eV_per_atom": 1.25, "unenhanced_sommerfeld_coefficient_mJ_per_K2_per_mol_of_atoms": 2.94, "density_g_per_cm3": 3.0, "volume_Å3_per_atom": 34.28, "magnetic_order": "none", "dimensions_of_bonding": 3, "is_polar": false, "nearest_neighbours_Å": {"Mg–Mg": 3.31, "Ba–Mg": 3.88}, "neighbours": {"Ba": "12 Mg at 3.88 Å and 4 Ba at 4.06 Å", "Mg": "6 Mg at 3.31 Å and 6 Ba at 3.88 Å [icosahedron]"}, "lowest_mixture_of_other_formulas": [{"formula": "Ba6Mg23", "space_group": "Fm-3m", "share_of_atoms": 0.725, "formation_energy_eV_per_atom": -0.084, "structure_is_from": "the Materials Project"}, {"formula": "Ba2Mg", "space_group": "I4/mmm", "share_of_atoms": 0.275, "formation_energy_eV_per_atom": -0.041, "structure_is_by_analogy": true}], "energy_above_that_mixture_meV_per_atom": -10}, "measured": ["Measured on BaMg2 (β): formation enthalpy -6.3 kJ/mol.", "Measured on BaMg2 (P63/mmc): volume 34.04 Å³/atom (293 K, diffraction).", "Measured on BaMg2 (P63/mmc): volume 34.16 Å³/atom (diffraction)."], "notes_on_the_results": {"notes": ["The crystal lies 15 meV per atom above another structure of this formula, a measured one (COD 4311321) in space group P6_3/mmc. That structure has a formation energy of −0.097 eV per atom and 34.1 Å³ per atom, and is listed with 12 atoms in its primitive cell. On its own mesh of k-points, that structure's gap is zero in r²SCAN.", "The relaxed crystal is itself among the listed phases, one built by analogy with a form of SrMg₂.", "No lower state came from starting with parallel or opposed spins."]}, "run_times": {"relaxation_and_ground_state": ["The learned potential PET-MAD, first guess at the structure, which DFT may not use (6 atoms): 9 s on 4 vCPUs (Intel Xeon).", "r²SCAN single point, 8 runs: from 4 s (6 atoms, 6×6×6 k-mesh, light settings) to 15 s (12 atoms, 108 k-points, spin-polarised, light settings) on 4 vCPUs (AMD EPYC), summing to 75 s.", "r²SCAN single point (12 atoms, 108 k-points, spin-polarised, light settings): 7 s on 16 vCPUs (AMD EPYC).", "r²SCAN relaxation (6 atoms, 6×6×6 k-mesh, 4 steps): 10 s on 4 vCPUs (AMD EPYC).", "r²SCAN single point with band energies (6 atoms, 6×6×6 k-mesh, bands at 45 k-points): 10 s on 4 vCPUs (AMD EPYC).", "Together these used 8.8 vCPU-minutes."]}}